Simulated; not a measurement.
{"formula": "Y3Cu3Ga8", "space_group": "Immm", "property": "orbital make-up of the electronic states", "method": {"name": "r²SCAN, with Löwdin's projections of the states", "program": "our DFT code", "known_error": "In our tests on 61 crystals, our DFT code and VASP agreed within 0.05 eV on a centre and 1 point on a share nine times in ten, but another choice of orbitals often changes a share by 10 to 60% of itself, and typically moves a centre by 0.1 eV, or by 0.3 for an early metal's d and 0.7 for a metal's p."}, "notes": ["Our DFT code projects the states on free atoms' orbitals, made orthogonal by Löwdin's method, and our own script averages over energy, so counts and shares are approximate.", "A shell's centre is the mean energy of the middle 80% of its filled states, over all its element's atoms, and its marks are the means around their 10% and 90% points. Its count includes its share of the bonds, so a formally empty shell has one too.", "Energies are from the Fermi level, and states are counted down to −12 eV, or −17 for Y 4d, Ga 4s and Ga 4p. A shell may have gaps between its marks, so its centre is a mean and needn't be a level. Weight in a distant band can pull a mark far out, and the centre too.", "Densities of states are of both spins, and are converged to about 5%, except beside narrow peaks and in dips. Those at the Fermi level are averaged over about 0.1 eV, so beside a steep edge they take in its tail.", "The rest of the states lies in shells that aren't named, such as most elements' outer s, or in no orbital, as between the atoms. Most metals' empty p shells aren't projected on, so their neighbours' counts and shares take in part of that weight.", "The d shell of Y is wide enough to take in part of the neighbours' states, so its weight in the filled states and at the Fermi level can be too high."], "structure": {"cell": {"a": 4.204, "b": 9.362, "c": 12.324}, "sites": [["Y", "2a", 0, 0, 0], ["Y", "4i", 0, 0, 0.3042], ["Cu", "2d", 0.5, 0, 0.5], ["Cu", "4h", 0, 0.192, 0.5], ["Ga", "8l", 0, 0.2885, 0.1292], ["Ga", "8l", 0, 0.3644, 0.3445]], "relaxed_in": "r²SCAN", "starting_structure": "a calculated one from the Alexandria database"}, "values": {"filled_shells": {"Y 4d": {"electrons_per_atom": 2.2, "centre_eV": -2.81, "lower_mark_eV": -7.6, "upper_mark_eV": -0.5}, "Cu 3d": {"electrons_per_atom": 9.7, "centre_eV": -3.64, "lower_mark_eV": -4.5, "upper_mark_eV": -2.6}, "Ga 4s": {"electrons_per_atom": 1.0, "centre_eV": -7.28, "lower_mark_eV": -10.2, "upper_mark_eV": -2.7}, "Ga 4p": {"electrons_per_atom": 2.3, "centre_eV": -3.72, "lower_mark_eV": -8.3, "upper_mark_eV": -1.1}}, "states_at_the_fermi_level_per_eV_per_atom": 0.29, "mean_states_per_eV_per_atom_in_ranges_from_the_fermi_level": {"−1.5 to 0 eV": 0.31, "−0.3 to 0 eV": 0.2, "0 to 0.3 eV": 0.41, "0 to 1.5 eV": 0.38}, "shares_at_the_fermi_level_percent": {"Y 4d": 46, "Ga 4p": 29, "Cu 3d": 9, "Ga 4s": 7, "the rest": 9}, "states_at_the_fermi_level_per_eV_per_atom_of_its_element": {"Y 4d": 0.62, "Cu 3d": 0.12, "Ga 4s": 0.037, "Ga 4p": 0.15}}, "ground_state": {"method": "r²SCAN", "program": "our DFT code", "energy_above_hull_meV_per_atom": 35, "magnetic_order": "none"}, "notes_on_the_results": {"notes": ["Within 1.5 eV of the Fermi level the density of states, per eV and atom and averaged over about 0.1 eV, is highest (0.57) at the lower end of that range. Within 1.5 eV of the Fermi level it is lowest (0.18) at −0.15 eV."]}, "run_times": {"this_property": ["Our DFT code, r²SCAN single point with density of states (14 atoms, 9×9×9 k-mesh, 17×17×17 k-mesh for the density of states): 1.9 min on 16 vCPUs (AMD EPYC)."]}}